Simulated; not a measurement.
{"formula": "GdAt2Br", "space_group": "C2/m", "property": "refractive index and optical absorption", "method": {"name": "r²SCAN+rVV10 by independent particles, moved to HSE06's gap, without excitons, local fields, phonons or spin–orbit coupling", "program": "dft", "known_error": "We have no test on magnets, and in our tests on 54 other crystals with direct gaps over 1.2 eV, it missed the refractive index measured below the gap by 3% on average."}, "notes": ["In a magnet one shift for all transitions is crude, and those within an ion's own shell, which colour many such crystals, are missing. Local fields would lower the index and the absorption most for light polarised perpendicular to its layers. In our tests on four layered semiconductors, that index less the one within the layers was 0.2 to 0.6 too high, so a large birefringence may be half the real one, and a small one many times too small or of the wrong sign. If p, d or f levels of At form a band edge, spin–orbit coupling mixes them, which can brighten a weak or forbidden transition, though not one that parity forbids. r²SCAN+rVV10 misplaces the f levels of Gd, so the transitions from or to them are unreliable.", "The onsets rest on HSE06's gap, which is too narrow in such halides, and leave out excitons, which lower a real edge and so take back part of that error. In our tests on five, that gap lay from 1.5 eV under the measured edge of absorption to 0.3 above it.", "Coordinates of k are in the reciprocal axes of the conventional cell.", "The remaining notes are on the crystal's structure and ground state.", "Nearly all the compounds of At from which the hull is built are copies of like elements' compounds, so a missing competing phase is likelier than usual.", "Spin–orbit coupling, left out unless a result names it, is strong in At. In our r²SCAN tests it raised four astatides' formation energies by 0.2 eV per At atom, lowered KAtF₄'s by as much, and narrowed the astatides' gaps by up to 0.9 eV.", "The gap in r²SCAN+rVV10 is typically 20 to 30% too narrow, by our tests.", "With spin–orbit coupling a gap in r²SCAN+rVV10 is usually too narrow, so it needn't be nearer the real one than the gap without.", "r²SCAN+rVV10 can choose the wrong magnetic order, or give one to a crystal that really has none."], "caution": "Some of these results are doubtful; see the notes after them.", "structure": {"cell": {"a": 7.646, "b": 12.847, "c": 7.488, "beta": 108.87}, "sites": [["Gd", "4g", 0, 0.1621, 0], ["At", "8j", 0.2513, 0.1659, 0.7414], ["Br", "4i", 0.2104, 0, 0.2271]], "relaxed_in": "r²SCAN+rVV10", "starting_structure": "a guess, made by putting other elements into another crystal's structure, with its cell estimated from like compounds, by learned potentials and a fit to DFT's volumes"}, "values": {"refractive_index_at_long_wavelengths": 2.06, "electronic_permittivity": 4.25, "refractive_index_at_589_nm": 2.15, "refractive_index_at_589_nm_by_polarisation": {"at 46° from c": 2.1, "along b": 2.13, "at 27° from a": 2.21}, "birefringence_at_long_wavelengths": 0.093, "birefringence_at_589_nm": 0.115, "abbe_number": 17, "onset_of_direct_absorption_at_1_per_μm_eV": 3.36, "onset_above_band_gap_eV": 0.27, "onset_of_direct_absorption_at_10_per_μm_eV": 4.27, "direct_absorption_at_589_nm_per_μm": 0, "efficiency_of_an_ideal_solar_cell_0.5_μm_thick_by_direct_absorption_percent": 1.9}, "ground_state": {"method": "r²SCAN+rVV10", "program": "dft", "energy_above_hull_meV_per_atom": 24, "magnetic_order": "antiferromagnetic"}, "notes_on_the_results": {"notes": ["Every transition is moved up by 1.08 eV, which makes the least direct gap 3.16 eV, as in HSE06. The band gap in HSE06 is 3.09 eV, and without phonons nothing is absorbed between the two.", "The transition across r²SCAN+rVV10's least direct gap, at the zone-boundary point k = (0, 1, 0), is forbidden or nearly so: its Kane energy 2|p|²/m is under 0.01 eV. The first transition at that point whose mean Kane energy is 1 eV or more lies 1.66 eV higher.", "The polarisations' onsets lie close together: their spread, from where one reaches 1 per μm to where all do, is 0.03 eV.", "Up to 10 eV, the mean ε₂, smoothed by 0.1 eV, has peaks of 4.4 at 4.8 eV and 5.7 at 7.3 eV.", "Sunlight (AM1.5G) offers 1.4 mA/cm² above the band gap of 3.09 eV, of which a film 500 nm thick on a mirror, with no reflection at its front, absorbs 0.8 by direct transitions. With only the radiative loss of a perfect absorber with that gap, a film's efficiency would be 1.9%.", "Spin–orbit coupling, which is left out, narrows the band gap by an estimated 0.60 eV, and may move the onsets by as much. The Abbe number would be lower, with the edge so near to blue light. A solar cell's efficiency could be far from this one."]}, "run_times": {"this_property": ["HSE06 single point with band energies (8 atoms, 3×3×3 k-mesh, bands at 7 k-points, spin-polarised): 3.0 min on 16 vCPUs (Intel Xeon).", "r²SCAN+rVV10 single point with independent-particle optics, 2 runs (8 atoms, 5×5×5 k-mesh, spin-polarised): 2.3 min (1 k-point for the optics, 43 empty bands) and 13 min (82 empty bands, k·p interpolation between the k-points) on 16 vCPUs (Intel Xeon).", "Together these used 4.9 vCPU-hours."]}}